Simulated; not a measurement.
{"formula": "CsRbGa2Br8", "space_group": "R-3", "property": "electric field gradients and quadrupole couplings", "method": {"name": "r²SCAN+rVV10", "program": "dft", "known_error": "In our tests on 74 crystals, 83 quadrupole couplings of various elements lay typically 10% from the measured ones, and within 25% four times in five, though small ones can be far off."}, "notes": ["The gradients are for atoms at rest. Vzz is the tensor's principal value of largest size. A coupling is the size of eQVzz/h, for the isotope's tabulated quadrupole moment Q (Stone, IAEA, INDC(NDS)-0833, 2021). A site's number counts its element's sites in the structure's order.", "The remaining notes are on the crystal's structure and ground state.", "The gap of a halide in r²SCAN+rVV10 is typically 25 to 35% too narrow, by our tests."], "structure": {"cell": {"a": 7.118, "c": 29.644}, "sites": [["Cs", "3a", 0, 0, 0], ["Rb", "3b", 0, 0, 0.5], ["Ga", "6c", 0, 0, 0.2582], ["Br", "6c", 0, 0, 0.3369], ["Br", "18f", -0.0047, 0.3994, 0.4355]], "relaxed_in": "r²SCAN+rVV10", "starting_structure": "a calculated one from the Alexandria database"}, "values": {"sites": {"Cs": {"Vzz_1e21_V_per_m2": -4.3, "asymmetry": 0.0, "isotope": "133Cs", "quadrupole_coupling_size_MHz": 0.357, "highest_NQR_line_MHz": 0.076}, "Rb": {"Vzz_1e21_V_per_m2": 0.167, "asymmetry": 0.0, "isotope": "87Rb", "quadrupole_coupling_size_MHz": 0.539, "highest_NQR_line_MHz": 0.27}, "Ga": {"Vzz_1e21_V_per_m2": -0.76, "asymmetry": 0.0, "isotope": "69Ga", "quadrupole_coupling_size_MHz": 3.13, "highest_NQR_line_MHz": 1.57}, "Br1": {"Vzz_1e21_V_per_m2": 38.6, "asymmetry": 0.0, "Vzz_axis": "along c (towards a neighbouring Ga)", "isotope": "79Br", "quadrupole_coupling_size_MHz": 288, "highest_NQR_line_MHz": 144}, "Br2": {"Vzz_1e21_V_per_m2": 36.4, "asymmetry": 0.11, "Vzz_axis": "towards a neighbouring Ga", "isotope": "79Br", "quadrupole_coupling_size_MHz": 272, "highest_NQR_line_MHz": 136}}}, "ground_state": {"method": "r²SCAN+rVV10", "program": "dft", "energy_above_hull_meV_per_atom": 11, "magnetic_order": "none"}, "notes_on_the_results": {"notes": ["By Löwdin's projections, Br1's p orbital along the axis of Vzz holds 1.55 electrons, and the two across it 1.89 each on average; Br2's p orbital along the axis of Vzz holds 1.57 electrons, and the two across it 1.90 each on average. These counts move charge from anions to cations, so they compare only between sites with like neighbours, and to about 0.03 electron. In our tests such counts followed large changes of a gradient, but not always those of about 10%."]}, "run_times": {"this_property": ["r²SCAN+rVV10 single point with electric field gradients (12 atoms, 81 k-points): 30 s on 4 vCPUs (Intel Xeon).", "r²SCAN+rVV10 single point (12 atoms, 81 k-points): 41 s on 4 vCPUs (Intel Xeon).", "Together these used 4.7 vCPU-minutes."]}}